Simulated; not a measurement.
{"formula": "LaPd2In", "space_group": "P6_3/mmc", "property": "relaxed structure and formation energy", "method": {"name": "r²SCAN", "program": "dft", "known_error": "On alloys and other crystals with few anions or none in our tests, it missed measured formation enthalpies by 0.05 eV per atom and volumes by 1.5% on average."}, "notes": ["A learned potential took the relaxation's first steps, and DFT finished it. No distortion of lower symmetry was looked for, except any that an order of spins or orbitals brings, so the crystal may be unstable against one.", "The hull is built from a list of measured and predicted phases of these elements, in the same method. Most of those were relaxed by a learned potential and then loosely by DFT, which in a few left the potential's cell as it was.", "In our tests the cohesive energies of 22 transition metals missed by 0.4 eV per atom on average, and a compound carries its elements' errors in proportion.", "The states at the Fermi level are averaged over about 0.1 eV."], "structure": {"cell": {"a": 4.661, "c": 9.4}, "sites": [["La", "2c", "1/3", "2/3", 0.25], ["Pd", "4f", "1/3", "2/3", 0.5761], ["In", "2a", 0, 0, 0]], "relaxed_in": "r²SCAN", "before_relaxation": {"source": "a measured one from the Crystallography Open Database", "space_group": "P6_3/mmc", "cell": {"a": 4.645, "c": 9.354}, "sites": [["La", "2c", "1/3", "2/3", 0.25], ["Pd", "4f", "1/3", "2/3", 0.5773], ["In", "2a", 0, 0, 0]]}}, "values": {"formation_energy_eV_per_atom": -0.85, "energy_above_hull_meV_per_atom": 0, "cohesive_energy_eV_per_atom": 4.48, "band_gap_eV": 0.0, "states_at_fermi_level_per_eV_per_atom": 0.49, "unenhanced_sommerfeld_coefficient_mJ_per_K2_per_mol_of_atoms": 1.15, "density_g_per_cm3": 8.76, "volume_Å3_per_atom": 22.1, "magnetic_order": "none", "dimensions_of_bonding": 3, "is_polar": false, "nearest_neighbours_Å": {"Pd–In": 2.78, "La–Pd": 3.07}, "neighbours": {"La": "8 Pd (2 at 3.07 and 6 at 3.15 Å) and 6 In at 3.57 Å", "Pd": "3 In at 2.78 Å, 4 Pd (3 at 3.05 and 1 at 3.27 Å) and 4 La (1 at 3.07 and 3 at 3.15 Å)", "In": "6 Pd at 2.78 Å and 6 La at 3.57 Å [distorted icosahedron]"}, "lowest_mixture_of_other_formulas": [{"formula": "LaPdIn", "space_group": "P-62m", "share_of_atoms": 0.375, "formation_energy_eV_per_atom": -0.886, "structure_is_from": "OQMD"}, {"formula": "LaPd3In2", "space_group": "Pnma", "share_of_atoms": 0.321, "formation_energy_eV_per_atom": -0.795, "structure_is_by_analogy": true}, {"formula": "La4Pd12In", "space_group": "Im-3m", "share_of_atoms": 0.304, "formation_energy_eV_per_atom": -0.834, "structure_is_from": "Alexandria"}], "energy_above_that_mixture_meV_per_atom": -9}, "measured": ["Measured at 293 K: a = 4.645 Å and c = 9.354 Å (Xue et al., Acta Crystallographica C, 1992; COD 2000487). The relaxed volume is 1.2% larger. In the measured cell, the relaxed fractional coordinates put every atom within 0.02 Å of its measured place.", "Measured: volume 21.84 Å³/atom (293 K, diffraction)."], "notes_on_the_results": {"notes": ["The formation energy is relative to double hcp La, fcc Pd (ferromagnetic in r²SCAN, unlike the real metal; the moments lower it by about 10 meV per atom) and tetragonal In.", "Another structure of this formula, one built by analogy with a form of LaNi₂In, in space group Pmma, lies 15 meV per atom above the crystal.", "The relaxed crystal is itself among the listed phases, one from the Materials Project, and the Materials Project or the COD lists a sample in its space group.", "No lower state came from starting with parallel or opposed spins."]}, "run_times": {"relaxation_and_ground_state": ["r²SCAN single point, 7 runs (8 atoms): from 4 s (256 k-points, light settings) to 59 s (256 k-points, spin-polarised, light settings) on 4 vCPUs (AMD EPYC), summing to 2.5 min.", "r²SCAN single point, 3 runs (16 atoms, 128 k-points, spin-polarised, light settings): 14 to 19 s each on 16 vCPUs (AMD EPYC), summing to 51 s.", "r²SCAN relaxation (8 atoms, 256 k-points, 5 steps): 43 s on 4 vCPUs (AMD EPYC).", "r²SCAN single point with band energies (8 atoms, 405 k-points, bands at 114 k-points): 21 s on 4 vCPUs (AMD EPYC).", "Together these used 28 vCPU-minutes."]}}